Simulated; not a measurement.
{"what": "Modifying a surface, as before an etch: added S, on bare NiSi(010), in the setting Pnma, whose b is the shortest axis", "coverage": "16 S atoms in the cell, which is 14.2 per nm², or 4 for each (1×1) cell of the unreconstructed face", "series": "The coverage changes, through 1, 4, 8, 12 and 16 in the cell.", "method": "Plane-wave PAW DFT in our DFT code, with a smooth cutoff centred on 570 eV, a shifted 3×3 mesh, a dipole correction, and Gaussian smearing of 0.2 eV, extrapolated to zero. Slabs and gases were relaxed in r²SCAN+rVV10. RPBE and rev-vdW-DF2 are single points on the r²SCAN+rVV10 structures and lattice, and of those only rev-vdW-DF2 has dispersion. The cell keeps the untreated lattice, so a modified layer can be strained. Energies have no zero-point, thermal or spin–orbit terms, and none is a barrier. Each slab's energy had a search for lower electronic states, spin-polarised ones included. Each gas is the lowest of a few shapes, in each functional's own lowest spin, which needn't be the measured ground state.", "starting_surface": "Ni₄₀Si₄₀, over 112.9 Å². The slab was cut from the bulk crystal, with 5 atomic layers. The lowest 2 are held at the bulk's places. This five-layer slab takes a (1×2) distortion of up to 0.5 Å, which is calculated and not a measured one, and an adsorbate can change it.", "search": "Basin hopping with short anneals, on the learned potentials PET-MAD-XS and PET-MAD-S (1.6), which have no spin, tried 17,311 structures, with the added atoms on the surface, in its bonds and beneath it. From the lowest, 200 more were tried on another learned potential. The lowest structures at a lower coverage (repeated at other sites) and with other added elements were also tried here, first on a learned potential. The surface's own atoms could move, but none was added or lost. A structure didn't count if a molecule had come off, if two like added atoms had bonded, if one lay among the held atoms, or if it stood over 6 Å above the starting top. DFT calculated 20 of them and relaxed 2, with PET-MAD-S choosing the optimiser's steps. DFT ranked them without spin, apart from the few that had a search for lower states, and then tried 17 of the others again with spin. The lowest in this cell needn't be the real surface's form, nor one that it can reach.", "known_errors": "This surface's values haven't been checked against measurements. On elemental metals, r²SCAN+rVV10 overbound 14 measured adatoms by a mean 12% of their bonds (0.41 eV), and RPBE erred by 5%. Against nine measured enthalpies of reactions among main-group gases, the bare electronic energies were off by a mean 2% (0.16 eV) in r²SCAN+rVV10, 8% in RPBE, 5% in rev-vdW-DF2 and 2% in HSE06. Against four of tungsten's fluorides, which also lack spin–orbit coupling, r²SCAN+rVV10 overbound by a mean 7% (0.9 eV). Removal energies haven't been checked against measurements, and aren't etch rates. They can jump by several eV between coverages, with how well the hole heals. Of about 1,600 whose remaining atoms another calculation also reached, a fifth were over 10% lower with the rest in its lowest known form. RPBE's removal energies can be far below the others'. In one test each on Si, TiN and HfO₂, relaxing the slabs in RPBE at its own volume raised them by 1, 5 and 19% (up to 0.65 eV), which closed under a fifth of that difference. A second search, twice as hard and from another seed, ended over 0.05 eV a cell above or below the first in 3 of 78 plain overlayers, and in 33 of 76 rebuilt layers. Those 33 differed by a median 3% of the mean reaction energy (0.04 eV), and four by over 10%. On the same structures and one k-point, VASP differed from our DFT code by a mean 0.7% in both 173 reaction energies (0.01 eV) and 100 removal energies (0.03 eV). Lower structures can still have been missed. A rebuilt layer's shift of levels depends on the structure that its search ended in, which all the methods share. In 76 such layers a second search moved it by a mean 22% (0.24 eV) in r²SCAN+rVV10, and by up to 2 eV, with a change of sign. It moved 78 plain overlayers' shifts by a mean 4%, and seven of those by 0.05 to 0.5 eV.", "lowest_structure_in_r²SCAN+rVV10": "Back bonds broken in the cell: 22. Added atoms that lie beneath a neighbour: 2. Atoms other than H, N, O, S and halogens that lie over 1.2 Å from the starting places that they best match: 4 Si (up to 5.0 Å; 4 lifted by over 1.5 Å, and at most 4.0). New bonds among the surface's own atoms: 1 Ni–Ni.", "reaction_energies_eV (negative is downhill)": [{"reaction": "1/2 S₂(g) → S(surface)", "mean_from_the_starting_surface": {"r²SCAN+rVV10": -1.95, "RPBE": -1.43, "rev-vdW-DF2": -1.84}, "methods_on_its_sign": "they agree", "mean_from_12_to_16_in_the_cell": {"r²SCAN+rVV10": -1.68, "RPBE": -1.39, "rev-vdW-DF2": -1.53}}, {"reaction": "S(g) → S(surface)", "mean_from_the_starting_surface": {"r²SCAN+rVV10": -4.37, "RPBE": -3.77, "rev-vdW-DF2": -4.3}, "methods_on_its_sign": "they agree"}, {"reaction": "H₂S(g) → S(surface) + H₂(g)", "mean_from_the_starting_surface": {"r²SCAN+rVV10": -1.13, "RPBE": -0.66, "rev-vdW-DF2": -1.07}, "methods_on_its_sign": "they agree"}], "taking_off_an_atom": {"about": "The energy to take one atom of the surface into the gas, alone or with ligands from within 5 Å. PET-MAD-S ranked up to 12 unlike atoms that have enough within that reach, mostly with only their own and the nearest others, and DFT relaxed what the easiest of those left behind. That had no further search, so each value is an upper bound on its reaction's energy in this cell. A lone atom was taken from a modified site. Bonds and moves are net changes, since a like atom can drop into the hole. Only these products were tried.", "from_this_surface": [{"leaves_as": "Ni(g)", "its_unpaired_electrons_in_r²SCAN+rVV10": 2, "energy_eV": {"r²SCAN+rVV10": 5.36, "RPBE": 4.52, "rev-vdW-DF2": 5.37}, "methods_on_the_sign": "they agree", "bonds_cut": {"Ni–Si": 2, "Ni–S": 2}, "net_bonds_gained_by_the_rest": {"Si–S": 1}, "atoms_tried": 10, "largest_move_of_the_rest_Å": 0.24}, {"leaves_as": "SiS(g)", "its_unpaired_electrons_in_r²SCAN+rVV10": 0, "energy_eV": {"r²SCAN+rVV10": 3.82, "RPBE": 2.46, "rev-vdW-DF2": 3.38}, "methods_on_the_sign": "they agree", "bonds_cut": {"Ni–Si": 4, "Si–S": 1, "Ni–S": 2}, "net_bonds_gained_by_the_rest": {"Ni–Si": 1, "Ni–S": 2}, "its_ligands": "It had 1 of its 1 ligand already.", "atoms_tried": 7, "largest_move_of_the_rest_Å": 1.15}], "from_the_starting_surface": [{"leaves_as": "Ni(g)", "its_unpaired_electrons_in_r²SCAN+rVV10": 2, "energy_eV": {"r²SCAN+rVV10": 5.79, "RPBE": 5.2, "rev-vdW-DF2": 5.89}, "methods_on_the_sign": "they agree", "bonds_cut": {"Ni–Si": 4}, "atoms_tried": 3, "largest_move_of_the_rest_Å": 0.39, "with_the_rest_in_its_lowest_known_form": {"about": "Another calculation reached a lower structure of the remaining atoms, by taking NiO off the surface with added O (1 in the cell). Getting there from this one may take several hops, which weren't calculated.", "energy_eV": {"r²SCAN+rVV10": 5.63, "RPBE": 5.11, "rev-vdW-DF2": 5.75}}}]}, "the_modified_layer": {"about": "All in r²SCAN+rVV10, as means over each group. For the surface's own atoms, two numbers are the values before and after the modification. Bonds are judged by distance. A back bond joins two of the starting surface's atoms, other than H and terminal groups, and counts as broken once it's 25% longer or another atom has gone into it. ICOHP (more negative for a stronger covalent bond, and not a bond energy) and the bond order ICOBI come from our DFT code's own, still provisional projection, and compare only between bonds of the same elements. Bader's charges are left out where their basins are in doubt. Löwdin's depend on the projection, and show only trends.", "added_atoms": [{"atoms": "7 S, bonded to 2 Si", "height_over_those_Å": 0.7, "Bader_charge_e": -1.35, "Löwdin_charge_e": -0.25, "S–Si": {"length_Å": 2.135, "range_Å": [2.12, 2.19], "ICOHP_eV": -6.28, "ICOBI": 0.88}}, {"atoms": "4 S, bonded to 4 Ni", "height_over_those_Å": 0.95, "Bader_charge_e": -0.6, "Löwdin_charge_e": -0.37, "S–Ni": {"length_Å": 2.287, "range_Å": [2.12, 2.5], "ICOHP_eV": -1.97, "ICOBI": 0.28}}, {"atoms": "2 S, bonded to 2 Ni and 1 Si", "height_over_those_Å": 1.49, "Bader_charge_e": -0.97, "Löwdin_charge_e": -0.34, "S–Ni": {"length_Å": 2.264, "range_Å": [2.17, 2.39], "ICOHP_eV": -2.09, "ICOBI": 0.32}, "S–Si": {"length_Å": 2.13, "ICOHP_eV": -6.7, "ICOBI": 0.93}}, {"atoms": "2 S, bonded to 1 Ni and 2 Si, with at least one of those over 0.6 Å above it", "height_over_those_Å": -0.31, "Bader_charge_e": -1.37, "Löwdin_charge_e": -0.28, "S–Ni": {"length_Å": 2.425, "range_Å": [2.4, 2.45], "ICOHP_eV": -1.4, "ICOBI": 0.16}, "S–Si": {"length_Å": 2.151, "ICOHP_eV": -6.02, "ICOBI": 0.82}}, {"atoms": "1 S, bonded to 1 Ni and 2 Si", "height_over_those_Å": 1.34, "Bader_charge_e": -1.17, "Löwdin_charge_e": -0.2, "S–Ni": {"length_Å": 2.288, "ICOHP_eV": -1.86, "ICOBI": 0.31}, "S–Si": {"length_Å": 2.22, "ICOHP_eV": -5.55, "ICOBI": 0.77}}], "lowest_and_highest_added_atom_over_the_starting_top_Å": [0.13, 5.52], "mean_distance_to_the_nearest_like_added_atom_Å": {"S": 3.26}, "the_surface's_atoms": [{"atoms": "6 Ni, bonded to 1 S of the added atoms", "rise_Å": 0.12, "Bader_charge_e": [-0.51, -0.33], "change_of_Löwdin_charge_e": 0.02, "back_bonds_an_atom": {"before": 5.5, "kept": 4.7, "broken": 0.8, "new": {"Ni": 0.3}}, "kept_back_bonds": {"to": "Si", "length_Å": [2.322, 2.324], "ICOHP_eV": [-2.0, -1.99], "ICOBI": [0.302, 0.299]}}, {"atoms": "7 Ni, bonded to 2 S of the added atoms", "rise_Å": 0.03, "Bader_charge_e": [-0.43, -0.1], "change_of_Löwdin_charge_e": 0.03, "back_bonds_an_atom": {"before": 5.0, "kept": 3.1, "broken": 1.9, "new": {"Ni": 0.3}}, "kept_back_bonds": {"to": "Si", "length_Å": [2.309, 2.329], "ICOHP_eV": [-1.98, -2.05], "ICOBI": [0.306, 0.323]}}, {"atoms": "1 Ni, bonded to 3 S of the added atoms", "rise_Å": -0.03, "Bader_charge_e": [-0.53, 0.12], "change_of_Löwdin_charge_e": 0.09, "back_bonds_an_atom": {"before": 4.0, "kept": 2.0, "broken": 2.0}, "kept_back_bonds": {"to": "Si", "length_Å": [2.219, 2.268], "ICOHP_eV": [-2.16, -2.21], "ICOBI": [0.348, 0.37]}}, {"atoms": "2 Si, bonded to 1 S of the added atoms", "rise_Å": -0.06, "Bader_charge_e": [0.29, 0.97], "change_of_Löwdin_charge_e": 0.21, "back_bonds_an_atom": {"before": 5.0, "kept": 4.5, "broken": 0.5}, "kept_back_bonds": {"to": "Ni, Si", "length_Å": [2.365, 2.305], "ICOHP_eV": [-2.22, -2.31], "ICOBI": [0.362, 0.349]}}, {"atoms": "2 Si, bonded to 2 S of the added atoms", "rise_Å": 0.26, "Bader_charge_e": [0.29, 1.5], "change_of_Löwdin_charge_e": 0.43, "back_bonds_an_atom": {"before": 5.0, "kept": 4.5, "broken": 0.5}, "kept_back_bonds": {"to": "Ni, Si", "length_Å": [2.397, 2.49], "ICOHP_eV": [-2.1, -1.66], "ICOBI": [0.346, 0.25]}}, {"atoms": "4 lifted Si, bonded to 4 S of the added atoms", "rise_Å": 3.93, "Bader_charge_e": [0.29, 2.73], "change_of_Löwdin_charge_e": 1.13, "back_bonds_an_atom": {"before": 5.0, "kept": 0.0, "broken": 5.0}}], "broken_back_bonds_in_the_cell": 22}, "levels_eV": {"work_function_before_and_after": {"r²SCAN+rVV10": [4.78, 4.52], "RPBE": [4.55, 4.36], "rev-vdW-DF2": [4.87, 4.64]}, "its_change": {"r²SCAN+rVV10": -0.27, "RPBE": -0.19, "rev-vdW-DF2": -0.23}}, "other_structures": {"others_that_r²SCAN+rVV10_relaxed_to_within_0.01_to_0.2_eV_a_cell": 1}, "structure": {"about": "Relaxed in r²SCAN+rVV10, in Cartesian Å, and without its 32 deepest atoms.", "cell": [[10.179, 0.0, 0.0], [0.0, 11.095, 0.0], [0.0, 0.0, 26.0]], "added": ["S 6.80 10.55 14.14", "S 6.63 5.22 14.09", "S 8.50 2.39 12.90", "S 5.27 2.26 12.58", "S 8.51 7.84 12.54", "S 5.27 7.93 12.22", "S 7.13 10.74 10.94", "S 6.97 4.99 10.91", "S 0.30 6.00 10.36", "S 3.25 3.16 10.14", "S 1.59 9.10 10.10", "S 0.00 1.84 9.96", "S 6.73 8.03 8.81", "S 6.62 2.40 8.79", "S 4.16 5.94 8.75", "S 4.26 0.28 8.75"], "others": ["Si 6.95 0.96 12.64", "Si 6.84 3.70 12.62", "Si 6.93 9.25 12.45", "Si 6.85 6.52 12.42", "Si 1.23 7.37 8.93", "Si 1.82 2.30 8.79", "Ni 7.51 4.40 8.64", "Ni 7.59 10.06 8.63", "Ni 4.93 3.82 8.58", "Ni 10.15 3.66 8.57", "Si 9.27 5.75 8.57", "Ni 2.49 4.52 8.54", "Si 9.35 0.37 8.51", "Ni 2.54 10.18 8.47", "Ni 0.05 9.39 8.47", "Ni 5.07 9.39 8.43", "Ni 7.64 6.63 7.20", "Ni 2.56 6.59 7.19", "Ni 7.67 1.11 7.12", "Ni 5.13 7.25 7.09", "Ni 5.16 1.69 7.08", "Si 8.55 8.77 7.07", "Ni 2.63 1.11 7.05", "Si 5.97 5.10 7.04", "Ni 0.01 7.20 7.02", "Si 8.54 3.26 7.01", "Si 3.43 8.73 7.00", "Si 0.89 5.00 6.97", "Si 6.04 10.66 6.96", "Si 0.93 10.70 6.93", "Si 3.47 3.24 6.92", "Ni 0.02 1.73 6.82", "Si 6.71 7.79 5.39", "Si 1.64 7.81 5.39", "Ni 2.52 10.05 5.37", "Ni 7.56 4.50 5.37", "Ni 10.13 9.34 5.36", "Ni 7.59 10.00 5.36", "Ni 5.06 9.35 5.36", "Si 4.17 6.08 5.36", "Si 6.69 2.28 5.36", "Ni 5.05 3.85 5.35", "Si 9.22 6.01 5.34", "Si 4.20 0.48 5.34", "Ni 2.51 4.54 5.33", "Si 1.66 2.33 5.31", "Ni 10.11 3.81 5.30", "Si 9.21 0.44 5.30"]}, "run_times": ["r²SCAN+rVV10 relaxation of the starting surface in our DFT code, with other functionals' single points (80 atoms): 3,146 s on 16 vCPUs (Intel Xeon).", "r²SCAN+rVV10 relaxations of a gas in our DFT code, with other functionals' single points, 6 runs (1 to 3 atoms): 29 to 671 s each on 8 vCPUs (AMD EPYC).", "relaxations with the treatment undone, on the learned potential PET-MAD-S (1.6): 111 s on 32 vCPUs (Intel Xeon).", "r²SCAN+rVV10 relaxations of the surfaces that products leave behind, in our DFT code, with other functionals' single points, 2 runs (79 to 94 atoms): 815 to 1,774 s each on 32 vCPUs (AMD EPYC, Intel Xeon).", "basin hopping on the learned potentials PET-MAD-XS and PET-MAD-S (1.6), 2 runs (96 atoms): 2,964 to 2,986 s each on 16 vCPUs (Intel Xeon).", "random changes to structures, with no calculation: 8 s on 4 vCPUs (AMD EPYC).", "relaxations with a learned potential, and not DFT, 3 runs (96 atoms): 2 to 28 s each on one shared H100.", "r²SCAN+rVV10 relaxations of a coverage's candidates in our DFT code, with other functionals' single points, 2 runs (96 atoms): 2,065 to 8,050 s each on 32 vCPUs (AMD EPYC, Intel Xeon)."]}